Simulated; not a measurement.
{"material": "amorphous Si₆₁Ba₂₆La₁₃ oxynitride with 13% N", "nominal_atomic_percent": {"Ba": 10.11, "La": 5.05, "N": 7.95, "O": 53.18, "Si": 23.71}, "how_its_cells_were_made": "The learned potential PET-MAD-S 1.6 cooled 6 melts of about 100 atoms (starting temperature 4000 to 4400 K) at 88 to 97 K/ps, with its pressure corrected to DFT's, to 45% of their starting temperature, and then to 300 K in a few ps. VASP, in r²SCAN+rVV10 without spin, then relaxed each glass's atoms and volume at 0 K. Springs kept the hot anions from pairing. So fast a quench leaves more disorder than a real glass has, and the composition may really crystallise or unmix.", "cells": 6, "density": {"method": "The volume that VASP's r²SCAN+rVV10 gave after the learned potential's quench.", "known_error": "It was 4% from the measured density (root mean square) in 45 oxide glasses and dense films.", "g_per_cm3": 4.0}, "thermal_conductivity": {"method": "Calculated by the harmonic theory of Allen and Feldman, in r²SCAN+rVV10 without spin, by our plane-wave PAW DFT code. That relaxed each cell's atoms again at its volume, to 0.003 eV/Å, and found its force constants by perturbation theory, at 500 eV and Γ. They were interpolated to 4×4×4 wavevectors, with the long-ranged forces of the Born charges. A mode's diffusivity sums its couplings to the others by the heat flux, and we gave that sum's delta function a Gaussian's standard deviation of 1.2 to 1.3 meV, which is four spacings of the lower half of the modes. The modes have Bose–Einstein statistics, and the structure is frozen at every temperature. Anharmonicity, the long free paths of sound waves, any electrons' heat and a film's interfaces are left out.", "known_error": "It usually reads low, and it failed its check on films. For about 55 bulk oxide glasses at room temperature, it gave a median 0.8 of the measured value, and 0.65 to 1.1 for eight in ten. About a quarter of those were measured as diffusivities, which we multiplied by our own heat capacities. For 19 oxide and nitride films the median was 0.8 too, but that range was 0.5 to 1.6, and it predicted the changes between one laboratory's films no better than assuming none. In–Zn and In–Ga–Zn oxides read 0.45 to 0.75, and no oxide of Hf or Zr could be checked. Other temperatures are nearly unchecked, and the cold values can be much lower still, as Si₃N₄'s was at 100 K.", "numerical_tests": "In tests on three to fourteen oxide cells each, other k-points, a higher cutoff or HSE06 moved the value at 300 K by under 2%. Twice the atoms moved Al₂O₃'s by 2%, and SiO₂'s by −1 ± 8%. VASP's force constants, with our own sum, agreed within 3% in two cells.", "cautions": ["Some of these results are doubtful; see the notes after them."], "at_300_k_w_per_m_k": 0.557, "its_standard_error_over_the_cells": 0.005, "by_cell_at_300_k_w_per_m_k": {"1": 0.57, "2": 0.546, "3": 0.545, "4": 0.57, "5": 0.558, "6": 0.555}, "thermal_diffusivity_at_300_k_mm2_per_s": 0.308, "by_temperature_w_per_m_k": {"100 K": 0.312, "150 K": 0.406, "200 K": 0.472, "250 K": 0.521, "300 K": 0.557, "400 K": 0.608, "500 K": 0.639, "600 K": 0.66}, "notes_on_the_results": {"cautions": ["In cells 1, 4 and 6, some interpolated modes away from Γ are imaginary, and are left out."]}}, "minimum_thermal_conductivity": {"method": "Cahill and Pohl's formula, for comparison, with the speeds of sound from Voigt's averages of VASP's r²SCAN+rVV10 elastic constants. For those a learned potential proposed how the ions follow a strain.", "known_error": "For about 75 oxides and nitrides, the value at 300 K was a median 1.0 times the measured one, and 0.7 to 1.6 for eight in ten. Such cells' Young's moduli average about a fifth under the measured ones, so the speeds are probably a tenth low.", "longitudinal_and_transverse_speeds_km_per_s": [4.67, 2.53], "at_300_k_w_per_m_k": 0.8, "at_high_temperature_w_per_m_k": 0.88}, "thermodynamics": {"method": "Our harmonic sums over the same r²SCAN+rVV10 modes of our DFT code, at constant volume.", "known_error": "They weren't checked against measurements. They leave out anharmonicity, expansion, the glass transition and the configurational entropy.", "heat_capacity_j_per_g_k": {"100 K": 0.203, "150 K": 0.287, "200 K": 0.354, "250 K": 0.409, "300 K": 0.453, "400 K": 0.518, "500 K": 0.56, "600 K": 0.588}, "vibrational_entropy_at_300_k_j_per_k_and_mole_of_atoms": 19.2, "zero_point_energy_mev_per_atom": 85.3}, "vibrations": {"method": "Our sums over the same harmonic r²SCAN+rVV10 modes and Allen–Feldman diffusivities of our DFT code, with the cells pooled. A participation ratio is 1 where all atoms share a mode's energy equally.", "known_error": "They weren't checked against measurements. In four cells of various glasses, VASP's wavenumbers agreed within about 5 cm⁻¹ (root mean square). So small a cell describes the lowest band poorly, and overstates a localised mode's participation ratio.", "columns": ["per cent of the modes", "their mean diffusivity in mm²/s", "per cent of the conductivity at 300 K", "their mean participation ratio at Γ", "per cent of the infrared intensity at Γ, by the Born charges of every cell"], "by_wavenumber_per_cm": {"0 to 100": [12.4, 0.496, 29.4, 0.16, 1.3], "100 to 200": [16.0, 0.34, 25.2, 0.35, 5.5], "200 to 300": [12.3, 0.27, 14.3, 0.39, 4.4], "300 to 400": [11.2, 0.266, 11.4, 0.37, 5.4], "400 to 500": [11.5, 0.284, 10.9, 0.43, 10.8], "500 to 600": [6.3, 0.184, 3.3, 0.3, 4.0], "600 to 700": [4.6, 0.142, 1.5, 0.23, 3.1], "700 to 800": [4.7, 0.118, 1.0, 0.18, 5.9], "800 to 900": [4.1, 0.072, 0.4, 0.1, 12.6], "900 to 1000": [8.0, 0.154, 1.3, 0.16, 25.0], "1000 to 1100": [6.7, 0.208, 1.1, 0.15, 16.7], "1100 to 1200": [2.1, 0.145, 0.2, 0.06, 4.8], "1200 to 1300": [0.2, 0.042, 0.0, 0.02, 0.5]}}, "dielectric_response": {"method": "Perturbation theory in r²SCAN+rVV10 by our DFT code, on a shifted 2×2×2 mesh, with the ions' part from the harmonic modes at Γ. One soft mode can dominate that part in a cell, so these are medians over every cell.", "known_error": "These weren't themselves checked against measurements. In 356 oxide cells both constants were a median 2% above those of a method in VASP, whose static constant erred by about 25% against measured oxides. That one was 1.6 to 1.8 times too high for five of nine films with much La or Zr, and only 0.4 to 0.6 of the four highest measured constants, those of Nb₂O₅, SrTa₂O₆, LaLuO₃ and a bismuth borate.", "electronic_dielectric_constant": 2.99, "static_dielectric_constant": 11.2, "mean_born_charges_e": {"Ba": 2.67, "La": 3.84, "N": -2.27, "O": -1.92, "Si": 3.1}}, "run_times": ["r²SCAN+rVV10 relaxation, perturbation theory with a field and Allen–Feldman sums in our DFT code, 6 runs (98 to 105 atoms): 486 to 700 s each on 16 vCPUs (AMD EPYC, Intel Xeon)."]}